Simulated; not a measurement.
{"formula": "Cs2Nb3O5Cl7", "space_group": "C2/c", "property": "refractive index and optical absorption", "method": {"name": "r²SCAN+rVV10 by independent particles, moved to HSE06's gap, without excitons, local fields, phonons or spin–orbit coupling", "program": "dft", "known_error": "In our tests on 54 crystals with direct gaps over 1.2 eV, it missed the refractive index measured below the gap by 3% on average, while Abbe numbers were about a quarter too high, and absorption near the edge was often only half the measured."}, "notes": ["The onsets share the error of HSE06's gap. In our tests on 25 oxides of early transition metals to which it gave 2 to 4 eV, HSE06 missed the measured gap, mostly an edge of absorption, by 0.4 eV on average, and was usually too wide.", "The remaining notes are on the crystal's structure and ground state.", "The gap in r²SCAN+rVV10 is typically 20 to 30% too narrow, by our tests."], "values": {"refractive_index_at_long_wavelengths": 1.97, "electronic_permittivity": 3.9, "refractive_index_at_589_nm": 2.05, "refractive_index_at_589_nm_by_polarisation": {"along c": 2.02, "along b": 2.03, "perpendicular to the bc plane": 2.1}, "birefringence_at_long_wavelengths": 0.059, "birefringence_at_589_nm": 0.081, "abbe_number": 16, "onset_of_direct_absorption_at_1_per_μm_eV": 3.79, "onset_above_band_gap_eV": 0.08, "onset_of_direct_absorption_at_10_per_μm_eV": 4.01, "direct_absorption_at_589_nm_per_μm": 0, "efficiency_of_an_ideal_solar_cell_0.5_μm_thick_by_direct_absorption_percent": 0.3}, "structure": {"cell": {"a": 17.177, "b": 8.874, "c": 11.096, "beta": 109.7}, "sites": [["Cs", "8f", 0.1996, 0.0468, 0.3545], ["Nb", "4e", 0, 0.4657, 0.25], ["Nb", "8f", 0.0028, 0.2128, 0.976], ["O", "4a", 0, 0, 0], ["O", "8f", 0.0008, 0.3981, 0.8764], ["O", "8f", 0.0007, 0.2868, 0.1247], ["Cl", "4e", 0, 0.9051, 0.25], ["Cl", "8f", 0.1467, 0.2102, 0.616], ["Cl", "8f", 0.1481, 0.4414, 0.3257], ["Cl", "8f", 0.1515, 0.2178, 0.0419]], "relaxed_in": "r²SCAN+rVV10", "starting_structure": "a calculated one from the Materials Project"}, "ground_state": {"method": "r²SCAN+rVV10", "program": "dft", "energy_above_hull_meV_per_atom": 0, "magnetic_order": "none"}, "notes_on_the_results": {"notes": ["Every transition is moved up by 0.86 eV, which makes the least direct gap 3.71 eV, as in HSE06. That is also its band gap.", "The transition across r²SCAN+rVV10's least direct gap, at Γ, is weak: its Kane energy 2|p|²/m is 0.04 eV, as a mean over polarisations. The first transition at that point whose mean Kane energy is 1 eV or more lies 0.31 eV higher.", "Some polarisation reaches 1 per μm at 3.75 eV, and at 3.86 eV all of them do, a spread of 0.12 eV. The first polarisation lies perpendicular to the bc plane and the last along c, 87° apart.", "Up to 11 eV, the mean ε₂, smoothed by 0.1 eV, has peaks of 4.1 at 4.2 eV, 3.9 at 4.6 eV, 2.6 at 6.9 eV and 3.4 at 8.4 eV."]}, "run_times": {"this_property": ["HSE06 single point with band energies (34 atoms, 15 k-points, bands at 6 k-points): 38 s on 32 vCPUs (AMD EPYC).", "r²SCAN+rVV10 single point with independent-particle optics (34 atoms, 30 k-points, 313 bands, k·p interpolation between the k-points): 72 s on 16 vCPUs (AMD EPYC).", "r²SCAN+rVV10 single point with independent-particle optics (34 atoms, 30 k-points, 1 k-point for the optics, 96 empty bands): 48 s on 16 vCPUs (AMD EPYC).", "Together these used 52 vCPU-minutes."]}}